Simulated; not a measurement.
{"material": "amorphous Al₆₇Ba₃₃ oxide", "nominal_atomic_percent": {"Al": 28.69, "Ba": 14.13, "O": 57.17}, "how_its_cells_were_made": "The learned potential PET-MAD-S 1.6 cooled 6 melts of about 99 atoms (starting temperature 3600 to 4300 K) at 80 to 95 K/ps, with its pressure corrected to DFT's, to 45% of their starting temperature, and then to 300 K in a few ps. VASP, in r²SCAN+rVV10 without spin, then relaxed each glass's atoms and volume at 0 K. Springs kept the hot anions from pairing. So fast a quench leaves more disorder than a real glass has, and the composition may really crystallise or unmix.", "cell": "Number 1 of 6. One cell's values scatter about the glass's.", "atoms_in_the_cell": {"Al": 28, "Ba": 14, "O": 56}, "structure": {"method": "A learned potential's quench, last relaxed in r²SCAN+rVV10 by our DFT code.", "cubic_cell_side_angstrom": 11.492, "positions_angstrom": {"Al": [[2.64, 9.02, 11.38], [9.21, 9.28, 1.32], [8.72, 10.78, 10.04], [0.24, 9.67, 9.0], [1.78, 9.65, 2.81], [0.83, 0.06, 7.17], [3.11, 5.76, 10.61], [0.96, 6.67, 8.14], [0.03, 2.27, 5.22], [10.26, 4.53, 9.24], [10.42, 2.89, 2.65], [1.68, 8.83, 5.95], [11.48, 0.37, 1.56], [3.45, 4.65, 8.38], [9.94, 4.84, 6.66], [4.66, 10.45, 1.62], [10.69, 1.82, 10.95], [6.97, 9.36, 3.12], [5.22, 3.78, 6.08], [8.69, 6.33, 0.13], [1.71, 0.19, 10.12], [6.96, 4.75, 1.01], [6.45, 0.67, 4.37], [1.92, 4.5, 2.02], [4.5, 9.67, 4.69], [4.9, 3.76, 3.2], [7.64, 2.94, 4.58], [2.76, 2.23, 6.73]], "Ba": [[4.28, 7.07, 2.23], [9.25, 7.74, 8.13], [1.91, 5.16, 5.18], [3.1, 1.09, 3.73], [8.92, 1.4, 7.75], [9.79, 6.08, 3.44], [9.98, 10.74, 4.36], [6.11, 8.67, 10.48], [0.38, 6.78, 0.16], [4.05, 2.43, 11.47], [6.41, 6.69, 6.02], [7.57, 1.16, 1.11], [6.78, 4.81, 9.21], [4.76, 11.35, 7.86]], "O": [[6.96, 3.99, 5.81], [5.94, 9.24, 1.71], [1.39, 11.31, 2.41], [7.78, 1.33, 5.35], [9.15, 6.2, 5.92], [5.81, 4.94, 2.31], [2.44, 0.52, 6.79], [11.1, 1.59, 3.65], [8.86, 3.3, 3.4], [4.52, 2.25, 6.5], [9.62, 7.69, 0.7], [3.61, 9.83, 3.09], [11.14, 5.46, 7.94], [0.47, 0.14, 8.86], [10.36, 10.53, 1.78], [3.36, 7.41, 11.09], [10.96, 3.29, 10.15], [1.75, 2.59, 5.3], [5.9, 8.65, 4.36], [10.76, 3.81, 5.54], [3.99, 10.03, 0.09], [4.79, 4.97, 7.31], [8.67, 5.1, 1.37], [6.86, 7.26, 8.4], [3.24, 0.83, 9.72], [2.32, 5.94, 8.99], [4.45, 4.53, 4.69], [2.22, 4.86, 0.31], [2.11, 6.01, 2.86], [11.08, 0.91, 6.28], [4.26, 4.63, 9.95], [7.37, 11.06, 3.38], [1.61, 9.87, 10.22], [6.92, 6.28, 11.46], [4.96, 0.63, 1.79], [0.68, 9.78, 7.13], [1.37, 7.21, 6.55], [9.11, 3.98, 8.0], [10.31, 1.83, 1.23], [1.73, 8.68, 1.36], [3.42, 9.12, 5.92], [8.22, 10.04, 0.07], [8.57, 8.7, 2.91], [7.29, 10.94, 9.0], [6.62, 3.33, 0.08], [0.67, 0.84, 11.42], [5.12, 11.27, 5.06], [1.02, 9.19, 4.33], [9.99, 9.9, 9.23], [0.28, 7.87, 9.18], [3.31, 3.39, 2.44], [0.21, 4.09, 2.41], [2.36, 3.51, 7.78], [9.3, 0.94, 10.36], [6.06, 2.38, 3.71], [9.48, 5.82, 10.15]]}}, "density": {"method": "The volume that VASP's r²SCAN+rVV10 gave after the learned potential's quench.", "known_error": "It was 4% from the measured density (root mean square) in 45 oxide glasses and dense films.", "g_per_cm3": 3.91}, "thermal_conductivity": {"method": "Calculated by the harmonic theory of Allen and Feldman, in r²SCAN+rVV10 without spin, by our plane-wave PAW DFT code. That relaxed the cell's atoms again at its volume, to 0.003 eV/Å, and found its force constants by perturbation theory, at 500 eV and Γ. They were interpolated to 4×4×4 wavevectors, with the long-ranged forces of the Born charges. A mode's diffusivity sums its couplings to the others by the heat flux, and we gave that sum's delta function a Gaussian's standard deviation of 1.2 meV, which is four spacings of the lower half of the modes. The modes have Bose–Einstein statistics, and the structure is frozen at every temperature. Anharmonicity, the long free paths of sound waves, any electrons' heat and a film's interfaces are left out.", "known_error": "It usually reads low, and it failed its check on films. For about 55 bulk oxide glasses at room temperature, it gave a median 0.8 of the measured value, and 0.65 to 1.1 for eight in ten. About a quarter of those were measured as diffusivities, which we multiplied by our own heat capacities. For 19 oxide and nitride films the median was 0.8 too, but that range was 0.5 to 1.6, and it predicted the changes between one laboratory's films no better than assuming none. In–Zn and In–Ga–Zn oxides read 0.45 to 0.75, and no oxide of Hf or Zr could be checked. Other temperatures are nearly unchecked, and the cold values can be much lower still, as Si₃N₄'s was at 100 K.", "cautions": ["Some of these results are doubtful; see the notes after them."], "at_300_k_w_per_m_k": 0.734, "along_x_y_and_z_at_300_k_w_per_m_k": [0.677, 0.706, 0.82], "by_temperature_w_per_m_k": {"100 K": 0.371, "150 K": 0.513, "200 K": 0.613, "250 K": 0.683, "300 K": 0.734, "400 K": 0.8, "500 K": 0.837, "600 K": 0.86}, "notes_on_the_results": {"cautions": ["In this cell, some interpolated modes away from Γ are imaginary, and are left out."]}}, "dielectric_response": {"method": "Perturbation theory in r²SCAN+rVV10 by our DFT code, on a shifted 2×2×2 mesh, with the ions' part from the harmonic modes at Γ. One soft mode can dominate that part in a cell.", "known_error": "These weren't themselves checked against measurements. In 356 oxide cells both constants were a median 2% above those of a method in VASP, whose static constant erred by about 25% against measured oxides. That one was 1.6 to 1.8 times too high for five of nine films with much La or Zr, and only 0.4 to 0.6 of the four highest measured constants, those of Nb₂O₅, SrTa₂O₆, LaLuO₃ and a bismuth borate.", "electronic_dielectric_constant": 2.87, "static_dielectric_constant": 10.1, "mean_born_charges_e": {"Al": 2.52, "Ba": 2.6, "O": -1.91}}, "run_times": ["r²SCAN+rVV10 relaxation, perturbation theory with a field and Allen–Feldman sums in our DFT code (98 atoms): 423 s on 16 vCPUs (AMD EPYC)."]}